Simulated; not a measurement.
{"formula": "MnN", "space_group": "Pmmn", "property": "surface energy and work function", "of": {"face": "(0 0 1)", "termination": "Mn, with N at 0.56 Å beneath it as cut"}, "method": {"name": "r²SCAN on a slab", "program": "dft", "known_error": "In our r²SCAN tests on four faces of Fe and Ni, work functions were 0.25 to 1.0 eV too low, and Fe's mean surface energy matched measurement; other magnets' are untested."}, "notes": ["The slab was started in the crystal's magnetic order, and no other was tried at the face.", "The surface stress is rough: in our test on one face of a metal, it went from 0.8 to 1.9 N/m with the mesh and the thickness.", "The moments are sizes, for each element's outermost atoms, however deep those lie. Each is within a sphere whose radius is about 0.4 of its atom's shortest bond, so a change in that bond at the face changes the value by that alone.", "The cut breaks 11.8 Mn–N (2.02 Å) bonds per nm², for the two new faces together.", "The slab is bare and stoichiometric. A learned potential (PET-OMat) chose its cut and starting positions, from which r²SCAN relaxed it. A reconstruction may have been missed, and no other thickness was tried.", "The remaining notes are on the crystal's structure and ground state.", "r²SCAN can give a metal moments that are too large, or that the real one lacks, and can choose the wrong order.", "r²SCAN's large moments on Mn made several metals' volumes over 5% too large in our tests."], "structure": {"origin_choice": 2, "cell": {"a": 3.477, "b": 9.763, "c": 4.124}, "sites": [["Mn", "2a", 0.25, 0.25, 0.0559], ["Mn", "4e", 0.25, 0.6, 0.4684], ["N", "2b", 0.25, 0.75, 0.1924], ["N", "4e", 0.25, 0.0878, 0.3491]], "relaxed_in": "r²SCAN", "starting_structure": "a calculated one from the Alexandria database", "slab": {"atoms": 36, "thickness_A": 12.4, "surface_cell": {"a": 3.48, "b": 9.76, "gamma": 90.0}}}, "values": {"surface_energy_J_per_m2": 1.16, "work_function_eV": 3.96, "tensile_surface_stress_averaged_over_directions_N_per_m": -0.4, "outer_atoms_move_out_from_slab_middle_A": {"Mn": -0.44}, "moment_within_spheres_of_topmost_atoms_μB": {"Mn": 3.3}, "their_moment_within_spheres_in_the_crystal_μB": {"Mn": 3.36}}, "ground_state": {"method": "r²SCAN", "program": "dft", "energy_above_hull_meV_per_atom": 174, "magnetic_order": "antiferromagnetic"}, "notes_on_the_results": {"notes": ["The remaining notes are on the crystal's structure and ground state.", "The crystal lies 174 meV per atom above another structure of this formula, one from the Materials Project in space group Fm-3m."]}, "run_times": {"this_property": ["The learned potential PET-OMat, first guess at the structure, which DFT may not use (12 atoms): 8 s on 4 vCPUs (AMD EPYC).", "The learned potential PET-OMat, screening and relaxations of candidate slabs, 3 runs (at most 96 atoms): from 40 s (1 face) to 4.2 min (13 faces) on 16 vCPUs, summing to 6.8 min.", "r²SCAN relaxation in a fixed cell, 3 runs (spin-polarised, cell with vacuum, 7 steps): from 45 s (24 atoms, 99 k-points) to 2.1 min (60 atoms, 28 k-points) on 16 vCPUs (AMD EPYC), summing to 4.5 min.", "r²SCAN single point, 6 runs (spin-polarised): from 36 s (12 atoms, 1,568 k-points) to 4.1 min (60 atoms, 66 k-points, cell with vacuum) on 16 vCPUs, summing to 8.1 min.", "Together these used 5.2 vCPU-hours.", "These runs were for 3 cuts of its faces together."]}}